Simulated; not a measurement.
{"formula": "V2Te2O9", "space_group": "Fdd2", "property": "electronic permittivity and Born charges", "method": {"name": "HSE06 perturbation theory, with the ions held, on the structure from r²SCAN", "program": "dft", "known_error": "In our tests of HSE06 on 19 crystals without moments, the electronic permittivity was typically 2% from the measured one, and at worst 35% too low."}, "notes": ["The indices and the reflectance, at normal incidence, hold well below the gap and above the vibrations, and the polarisability is by Clausius and Mossotti's relation. A single permittivity is a mean over directions, and the single index and the reflectance follow from the mean electronic permittivity. The principal indices are listed lowest first, and the birefringence is their spread.", "Tensors have x along a and y in the plane of a and b, and a Born tensor is that of the atom at its site's listed position, with a row for each direction of the field. An element's sites are numbered in the structure's order.", "The structure's stability wasn't tested in HSE06.", "The values leave out spin–orbit coupling.", "The remaining notes are on the crystal's structure and ground state.", "In our tests on thirteen oxides of pentavalent V, the gap in r²SCAN was from 13% narrower than the measured one to 30% wider, and more often wider."], "values": {"electronic_permittivity": 4.58, "refractive_index": 2.14, "principal_refractive_indices": [2.113, 2.155, 2.155], "birefringence": 0.042, "reflectance_below_the_gap": 0.132, "electronic_polarisability_Å3_per_formula_unit": 22.5, "electronic_permittivity_tensor": [[4.47, 0, 0], [0, 4.64, 0], [0, 0, 4.64]], "born_charges_e": [{"site": "V", "mean": 5.07, "tensor": [[4.76, 0.31, 1.76], [-1.43, 4.78, 0.3], [1.0, 1.03, 5.67]]}, {"site": "Te", "mean": 4.45, "tensor": [[4.29, 0.21, -0.16], [1.14, 4.9, -0.52], [0.38, 0.01, 4.15]]}, {"site": "O1", "mean": -2.26, "tensor": [[-2.28, 1.14, 0], [2.56, -3.79, 0], [0, 0, -0.7]]}, {"site": "O2", "mean": -2.06, "tensor": [[-2.92, -0.77, -0.21], [-1.21, -1.97, 0.35], [-0.8, 0.06, -1.29]]}, {"site": "O3", "mean": -2.24, "tensor": [[-1.1, -0.07, 0.79], [0.16, -1.52, 1.34], [-0.1, 1.36, -4.1]]}, {"site": "O4", "mean": -2.47, "tensor": [[-3.18, -0.74, -1.05], [-0.38, -2.23, -1.18], [-1.01, -1.42, -2.0]]}, {"site": "O5", "mean": -1.61, "tensor": [[-0.7, -0.01, -0.03], [-0.15, -2.08, 0.89], [0.25, 1.07, -2.07]]}]}, "structure": {"cell": {"a": 6.82, "b": 28.246, "c": 7.191}, "sites": [["V", "16b", 0.0518, 0.1594, 0], ["Te", "16b", 0.0668, 0.2024, 0.4535], ["O", "8a", 0, 0, 0.1203], ["O", "16b", 0.0036, 0.0961, 0.2053], ["O", "16b", 0.0221, 0.3055, 0.7089], ["O", "16b", 0.035, 0.108, 0.8248], ["O", "16b", 0.1053, 0.2022, 0.8634]], "relaxed_in": "r²SCAN", "starting_structure": "a measured one from the Crystallography Open Database"}, "ground_state": {"method": "r²SCAN", "program": "dft", "energy_above_hull_meV_per_atom": 0, "magnetic_order": "none"}, "run_times": {"this_property": ["HSE06 single point (26 atoms, 15 k-points): 27 s on 16 vCPUs (Intel Xeon).", "HSE06 DFPT permittivity and Born charges with their ground state (26 atoms, 15 k-points, further k-points of its own for the field's response): 1.8 min on 16 vCPUs (Intel Xeon).", "Together these used 36 vCPU-minutes."]}}